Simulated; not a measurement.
{"formula": "CaMn2Bi2", "space_group": "P2_1/m", "property": "band gap and magnetic moments under pressure", "method": {"name": "r²SCAN, from cells of slightly less and more volume with the shape and atoms relaxed, at 0 K", "program": "dft", "known_error": "In our tests of r²SCAN on nine mostly stiff crystals without moments, the gap's dE/d ln V was on average 1.0 eV from the measured one and its dE/dP 7 meV per GPa, though a soft crystal's error per GPa can be many times that, and those tests say nothing of a magnet's slopes."}, "notes": ["The remaining notes are on the crystal's structure and ground state.", "Without spin–orbit coupling, the gap in r²SCAN of a compound of Pb, Bi or Po can be far wider than the real one, as it is in PbTe and Bi₂Te₃.", "With spin–orbit coupling a gap in r²SCAN is usually too narrow, so it needn't be nearer the real one than the gap without.", "r²SCAN can choose the wrong magnetic order, or give one to a crystal that really has none."], "caution": "Some of these results are doubtful; see the notes after them.", "values": {"gap_slope_with_pressure_meV_per_GPa": -17.3, "gap_slope_with_log_volume_eV": 0.7, "least_direct_gap_slope_with_log_volume_eV": 0.91, "log_moment_slope_with_log_volume": 0.27, "hydrostatic_bulk_modulus_GPa": 40.5}, "measured": ["Measured on CaMn2Bi2 (trigonal La2O3-type, P-3m1): bulk modulus 38.6 GPa (single crystal, 296 K, single-crystal XRD compression curve)."], "structure": {"cell": {"a": 7.609, "b": 4.389, "c": 7.949, "beta": 93.73}, "sites": [["Ca", "2e", 0.0162, 0.25, 0.2475], ["Mn", "2e", 0.4961, 0.25, 0.1825], ["Mn", "2e", 0.6205, 0.25, 0.579], ["Bi", "2e", 0.2603, 0.25, 0.6115], ["Bi", "2e", 0.7373, 0.25, 0.9193]], "relaxed_in": "r²SCAN", "starting_structure": "a calculated one from the Open Quantum Materials Database"}, "ground_state": {"method": "r²SCAN", "program": "dft", "energy_above_hull_meV_per_atom": 33, "band_gap_eV": 0.17, "band_gap_with_spin_orbit_eV": 0.0, "magnetic_order": "antiferromagnetic"}, "notes_on_the_results": {"notes": ["With 1% less and more volume (steps of 0.01 in ln V), and the shape and atoms relaxed, in the same magnetic order, the pressure changes by +0.41 and −0.40 GPa, which is a bulk modulus of 40.5 GPa. Each 1% of volume changes a by 0.31%, b by 0.32% and c by 0.37%, and the angles too.", "The r²SCAN gap changes by −7 meV when squeezed and by +7 meV when stretched, so dE/d ln V is 0.70 eV and dE/dP is −17.3 meV per GPa.", "The least direct gap changes by −9 meV when squeezed and by +9 meV when stretched, so its dE/d ln V is 0.91 eV and its dE/dP is −22.4 meV per GPa.", "The integral of the spin density's size, which is 1.86 μB per atom, changes by −0.27% when squeezed and by +0.27% when stretched, so d ln m/d ln V is 0.27.", "Its elastic constants didn't settle whether the structure is mechanically stable, and these results are for it with its symmetry kept.", "A slope of under 1 eV in the volume is within the method's error, so even its sign is unsure.", "Spin–orbit coupling closes the gap in r²SCAN, so these values, which leave it out, may be far off.", "The remaining notes are on the crystal's structure and ground state.", "The crystal lies 33 meV per atom above another structure of this formula, one from the Materials Project in space group P-3m1."]}, "run_times": {"this_property": ["r²SCAN relaxation in a fixed cell, 7 runs (10 atoms, 150 k-points, spin-polarised): from 23 s (1 step) to 2.5 min (5 steps) on 16 vCPUs, summing to 7.2 min.", "r²SCAN single point with band energies, 3 runs (10 atoms, 150 k-points, spin-polarised): from 36 s to 41 s (both of those: bands at 162 k-points) on 16 vCPUs (AMD EPYC), summing to 2.0 min.", "Together these used 2.4 vCPU-hours."]}}